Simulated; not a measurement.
{"formula": "TlPbI3", "space_group": "Cmcm", "property": "the gap in a hybrid that is tuned to an exact condition in this crystal", "method": {"name": "an optimally tuned hybrid, starting from the crystal as relaxed in r²SCAN+rVV10", "program": "Our DFT code; Quantum ESPRESSO 7.5 and the patched development version 8.0dev_s227 for the tuning; Wannier90 4.0.3", "run_in": "an optimally tuned hybrid with spin–orbit coupling", "in_general": "It is a PBE-based variant of Wing et al.'s hybrid (arXiv:2012.03278). Exact exchange has a share 1/ε∞ at long range. At short range it is tuned until removing an electron from a valence Wannier function costs its level's depth. Elements beyond Ni bring spin–orbit coupling. On 16 simple solids' measured cells, ours missed measured gaps by 0.13 eV on average, 0.4 at worst, allowing for omitted zero-point motion. Quantum ESPRESSO gives the energies, Wannier90 the function, pydefect the images' term and our DFT code the bands. Our own scripts find the share and the function's level and spread, and take spin–orbit coupling and off-mesh edges from a simpler hybrid.", "caveats": ["With r²SCAN's permittivity in place of a hybrid's, this version's gaps lay 0.1 eV under the published method's on average in 16 solids, and 0.3 eV under at most."]}, "notes": ["The crystal as relaxed in r²SCAN+rVV10 was calculated, with no atom moved, in a hybrid based on PBE whose share of exact exchange changes smoothly with the distance between electrons, from one value to another, and is half-way at 1.3 Å. That distance, set by a range parameter of 0.2 per bohr, is held fixed. Quantum ESPRESSO and Wannier90 tuned the share, and our DFT code gave the bands.", "The share at short range was tuned on a Wannier function of the topmost isolated valence bands (9 per formula unit), the one whose mean level was highest in a first trial. Its centre is at I, and its spread is 3.04 Å².", "None of the solids behind this hybrid's stated error has an element beyond Ba, so its error here may be larger."], "structure": {"cell": {"a": 4.617, "b": 14.915, "c": 11.796}, "sites": [["Tl", "4c", 0, 0.2473, 0.25], ["Pb", "4a", 0, 0, 0], ["I", "4c", 0, 0.919, 0.25], ["I", "8f", 0, 0.356, 0.5583]], "relaxed_in": "r²SCAN+rVV10", "starting_structure": "a measured one from the Crystallography Open Database"}, "values": {"band_gap_by_the_optimally_tuned_hybrid_in_eV": 2.51, "excess_of_the_least_direct_gap_over_the_band_gap_by_the_optimally_tuned_hybrid_in_eV": 0, "tuned_share_of_exact_exchange_at_short_range_in_%": 39, "spread_of_the_Wannier_function_that_it's_tuned_on_in_Å²": 3.04}, "notes_on_the_results": {"notes": ["At long range the share is 16.3%, the inverse of the electronic permittivity, which by perturbation theory in r²SCAN is 6.15, the mean of the principal values 5.88, 6.02 and 6.55.", "In exact theory, taking an electron out of the highest filled level costs just that level's depth. A solid's bands are too spread out to show whether a hybrid obeys this, so it is asked of the function. In a cell of 30 atoms, with 0.31 eV added for the hole's periodic images, taking the electron out cost 0.21 eV more than the depth at a share of 27%, and 0.02 eV less than the depth at a share of 40%. A straight line through those gives the tuned share, 39.0%. An error of a tenth in the images' term would move that by 1.7 points.", "Band gap in the tuned hybrid, with spin–orbit coupling: 2.51 eV, direct, at the zone-boundary point k = (0, 1, 0). Without the coupling the band gap is 3.30 eV, and indirect. The change that the coupling makes was found on a coarser k-mesh. Here k is in the reciprocal axes of the conventional cell."]}, "run_times": {"this_calculation": ["Our DFT code, r²SCAN DFPT permittivity and Born charges with their ground state (10 atoms, 48 k-points, further k-points of its own for the field's response): 78 s on 16 vCPUs (AMD EPYC).", "pydefect, image-charge correction: 2 s on 4 vCPUs (Intel Xeon).", "Our DFT code, PBE-based global hybrid single point with band energies, 2 runs (10 atoms, bands at 5 k-points): 69 s (12 k-points) and 74 s (24 k-points) on 16 vCPUs (AMD EPYC).", "Our DFT code, range-separated hybrid single point, 2 runs (10 atoms): 25 s (12 k-points) and 55 s (24 k-points) on 16 vCPUs (AMD EPYC).", "Our DFT code, r²SCAN+SOC single point with band energies (10 atoms, 20 k-points, with a search for the band edges over many further k-points): 16 s on 16 vCPUs (AMD EPYC).", "Our DFT code, PBE-based global hybrid+SOC single point with band energies (10 atoms, 12 k-points, bands at 1 k-point): 2.5 min on 32 vCPUs (Intel Xeon)."]}}